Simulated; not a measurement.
{"formula": "K6Br5F", "space_group": "C2/m", "property": "orbital make-up of the electronic states", "method": {"name": "r²SCAN+rVV10, with Löwdin's projections of the states", "program": "our DFT code", "known_error": "In our tests on 61 crystals, our DFT code and VASP agreed within 0.05 eV on a centre and 1 point on a share nine times in ten, but another choice of orbitals often changes a share by 10 to 60% of itself, and typically moves a centre by 0.1 eV, or by 0.3 for an early metal's d and 0.7 for a metal's p."}, "notes": ["Our DFT code projects the states on free atoms' orbitals, made orthogonal by Löwdin's method, and our own script averages over energy, so counts and shares are approximate.", "A shell's centre is the mean energy of the middle 80% of its filled states, over all its element's atoms, and its marks are the means around their 10% and 90% points. Its count includes its share of the bonds, so a formally empty shell has one too.", "What a shell has below the lowest energy that is counted, as in the 2s bands of N, O and F, is left out, so its count can be short.", "Energies are from the valence-band top, and states are counted down to −12 eV, or −17 for K 3p. A shell may have gaps between its marks, so its centre is a mean and needn't be a level. Weight in a distant band can pull a mark far out, and the centre too.", "The shares of the highest filled and the lowest empty state are means over any states that are degenerate with them. Those within 0.3 eV can differ, since a flatter band nearby can outweigh that state.", "These states are calculated without spin–orbit coupling, which would split Br 4p.", "The remaining notes are on the crystal's structure and ground state.", "The gap of a halide in r²SCAN+rVV10 is typically 25 to 35% too narrow, by our tests."], "caution": "Some of these results are doubtful; see the notes after them.", "values": {"filled_shells": {"K 3p": {"electrons_per_atom": 6.0, "centre_eV": -11.54, "lower_mark_eV": -11.7, "upper_mark_eV": -11.4}, "Br 4p": {"electrons_per_atom": 5.8, "centre_eV": -0.61, "lower_mark_eV": -1.1, "upper_mark_eV": -0.2}, "F 2p": {"electrons_per_atom": 5.8, "centre_eV": -1.46, "lower_mark_eV": -1.5, "upper_mark_eV": -1.3}}, "shares_within_0.3_eV_of_the_valence_band_top_percent": {"Br 4p": 99, "the rest": 1}, "shares_within_0.3_eV_of_the_conduction_band_bottom_percent": {"Br 4p": 2, "the rest": 98}, "shares_of_the_highest_filled_state_percent": {"Br 4p": 99, "the rest": 1}, "shares_of_the_lowest_empty_state_percent": {"the rest": 100}}, "structure": {"cell": {"a": 7.797, "b": 13.476, "c": 7.753, "beta": 109.71}, "sites": [["K", "4i", 0.2794, 0, 0.7308], ["K", "8j", 0.2278, 0.349, 0.731], ["Br", "2a", 0, 0, 0], ["Br", "4g", 0, 0.3257, 0], ["Br", "4h", 0, 0.1656, 0.5], ["F", "2d", 0, 0.5, 0.5]], "relaxed_in": "r²SCAN+rVV10", "starting_structure": "a calculated one from the Alexandria database"}, "ground_state": {"method": "r²SCAN+rVV10", "program": "our DFT code", "energy_above_hull_meV_per_atom": 46, "magnetic_order": "none"}, "notes_on_the_results": {"notes": ["The highest energy at which K 3p holds most of the states is −11.22 eV, and the next band begins 9.65 eV above that.", "The rest of the states lies in shells that aren't named, such as most elements' outer s, or in no orbital, as between the atoms. At the conduction-band bottom it is so large that the named shells are a poor description. Most metals' empty p shells aren't projected on, so their neighbours' counts and shares take in part of that weight."]}, "run_times": {"this_property": ["Our DFT code, r²SCAN+rVV10 single point with density of states (12 atoms, 4×4×4 k-mesh, 648-point k-mesh for the density of states): 51 s on 16 vCPUs (Intel Xeon)."]}}